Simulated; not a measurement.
{"formula": "C18H16O3", "space_group": "P-1", "property": "effective masses", "method": {"name": "r²SCAN+rVV10 without spin–orbit coupling or phonons, as the bare bands' conductivity masses, averaged over each edge's carriers at 300 K", "program": "The DFT code and BoltzTraP2 26.3.1"}, "notes": ["A carrier's mass is the harmonic mean over directions.", "The distance to the next band is the least at one k-point, among the states within 0.1 eV of the edge.", "A density-of-states mass gives the effective density of states at 300 K, and can lie under the conductivity mass where a band isn't parabolic.", "Values are capped at 50 mₑ. A heavier mass is only rough, and the interpolation's noise can make it far too light.", "Coordinates of k are in the reciprocal axes of the conventional cell.", "The remaining notes are on the crystal's structure and ground state.", "In a crystal of molecules, the gap in r²SCAN+rVV10 was typically 35 to 45% narrower than by G₀W₀ in our tests."], "caution": "The crystal's structure or ground state is in some doubt; see the notes after the results.", "values": {"electron_mass_mₑ": 11, "electron_masses_by_direction_mₑ": {"at 14° from c": 5.7, "at 15° from the normal to the ac plane": 15, "at 10° from the normal to the bc plane": 30}, "electron_density_of_states_mass_mₑ": 10, "effective_density_of_conduction_states_at_300_K_per_cm3": 8.2e+20, "conduction_bottom_at": "near k = (0.13, −0.36, 0.45)", "distance_to_the_next_conduction_band_eV": 0.0, "hole_mass_mₑ": 33, "hole_masses_by_direction_mₑ": {"at 18° from [111]": 24, "at 11° from [11−1]": 32, "at 27° from [1−10]": "over 50"}, "hole_density_of_states_mass_mₑ": 15, "effective_density_of_valence_states_at_300_K_per_cm3": 1.4e+21, "valence_top_at": "near k = (0.22, 0.39, −0.33)", "distance_to_the_next_valence_band_eV": 0.0}, "structure": {"cell": {"a": 8.503, "b": 8.943, "c": 9.973, "alpha": 99.79, "beta": 110.85, "gamma": 100.45}, "sites": [["C", "2i", -0.0015, 0.1991, 0.1255], ["C", "2i", 0.0496, 0.6604, 0.8577], ["C", "2i", 0.0231, 0.4496, 0.2794], ["C", "2i", 0.1224, 0.1733, 0.2477], ["C", "2i", 0.1474, 0.4208, 0.4002], ["C", "2i", 0.1891, 0.1951, 0.7657], ["C", "2i", 0.2353, 0.8366, 0.6027], ["C", "2i", 0.1989, 0.2823, 0.3848], ["C", "2i", 0.2402, 0.9711, 0.3445], ["C", "2i", 0.2186, 0.293, 0.901], ["C", "2i", 0.2759, 0.0071, 0.6073], ["C", "2i", 0.2798, 0.0685, 0.4931], ["C", "2i", 0.3094, 0.1126, 0.752], ["C", "2i", 0.3332, 0.2426, 0.5075], ["C", "2i", 0.3713, 0.315, 0.0258], ["C", "2i", 0.4125, 0.4329, 0.1676], ["C", "2i", 0.4586, 0.128, 0.8779], ["C", "2i", 0.511, 0.7708, -0.0119], ["H", "2i", -0.0169, 0.5576, 0.2919], ["H", "2i", 0.0582, 0.8876, 0.9803], ["H", "2i", 0.0717, 0.1819, 0.6686], ["H", "2i", 0.1458, 0.6385, 0.9529], ["H", "2i", 0.1496, 0.8121, 0.6602], ["H", "2i", 0.1787, 0.7607, 0.4908], ["H", "2i", 0.1217, 0.3535, 0.9101], ["H", "2i", 0.2068, 0.5059, 0.5073], ["H", "2i", 0.3566, 0.8073, 0.6624], ["H", "2i", 0.3453, 0.3094, 0.6144], ["H", "2i", 0.3918, 0.7567, 0.8926], ["H", "2i", 0.2963, 0.4642, 0.1729], ["H", "2i", 0.4206, 0.7557, 0.4359], ["H", "2i", 0.4968, 0.4593, 0.8257], ["H", "2i", 0.4734, 0.3911, 0.2653], ["H", "2i", 0.4466, 0.9358, 0.1297], ["O", "2i", 0.1715, 0.0341, 0.2279], ["O", "2i", 0.2622, 0.8412, 0.3127], ["O", "2i", 0.4948, 0.2814, 0.491]], "relaxed_in": "r²SCAN+rVV10", "starting_structure": "a measured one from the Crystallography Open Database"}, "ground_state": {"method": "r²SCAN+rVV10", "program": "dft", "energy_above_hull_meV_per_atom": 189, "magnetic_order": "none"}, "notes_on_the_results": {"notes": ["The conduction band comes within 0.02 eV of its bottom at the zone-boundary point k = (0, 0.5, −0.5) too.", "The valence band comes within 0.02 eV of its top at the zone-boundary point k = (0, 0.5, −0.5) too.", "Holes, whose edge lies at a point near k = (0.22, 0.39, −0.33): 24.2 mₑ at 18° from [111], 32.5 at 11° from [11−1] and 50 at 27° from [1−10], with a harmonic mean of 32.6. Their band comes within 0.02 eV of that edge at the zone-boundary point k = (0, 0.5, −0.5), where the gap counts as direct. Their density-of-states mass, with all bands and valleys, is 14.7 mₑ. At the edge's own wavevector, the next band lies 0.07 eV lower. Among the states within 0.1 eV of the edge, that vertical distance falls to zero.", "The remaining notes are on the crystal's structure and ground state.", "The crystal's relaxation moved far from the starting structure.", "Its volume ends 9% smaller and its cell's a ends 6% shorter than in the measured structure from which it began. The calculation leaves out thermal and zero-point expansion."], "on_the_method": {"known_error": "We have no test on crystals of molecules or on bands as narrow as its electrons' and holes', whose masses depend strongly on the functional, and whose real carriers often hop as small polarons."}}, "run_times": {"this_property": ["r²SCAN+rVV10 single point with band energies, 5 runs (74 atoms, 18 k-points): from 12 s (bands at 2 k-points) to 82 s (bands at 320 k-points) on 16 vCPUs, summing to 3.9 min.", "BoltzTraP2, band interpolation and Boltzmann transport (74 atoms, 9 bands, 283 irreducible k-points): 4 s on 4 vCPUs (Intel Xeon).", "Together these used 62 vCPU-minutes."]}}